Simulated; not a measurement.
{"formula": "BaAg2SnSe4", "space_group": "Ama2", "property": "effective masses", "method": {"name": "r²SCAN+rVV10 without spin–orbit coupling or phonons, as the bare bands' conductivity masses, averaged over each edge's carriers at 300 K", "program": "The DFT code and BoltzTraP2 26.3.1", "known_error": "In our tests against HSE06 with spin–orbit coupling, r²SCAN's mean masses were 8% off for the electrons of 12 semiconductors and 13% off for the holes of nine, which were mostly too light."}, "notes": ["A carrier's mass is the harmonic mean over directions.", "The distance to the next band is the least at one k-point, among the states within 0.1 eV of the edge.", "Coordinates of k are in the reciprocal axes of the conventional cell.", "The remaining notes are on the crystal's structure and ground state.", "r²SCAN+rVV10 puts Cu's and Ag's filled d levels too high, so such a compound's gap is typically 0.6 to 1.1 eV too narrow, and can close."], "structure": {"cell": {"a": 11.717, "b": 11.24, "c": 6.947}, "sites": [["Ag", "8c", 0.1302, 0.2054, 0], ["Ba", "4a", 0, 0, 0.4171], ["Sn", "4b", 0.25, 0.355, 0.5006], ["Se", "4b", 0.25, 0.0475, 0.1976], ["Se", "4b", 0.25, 0.4063, 0.1479], ["Se", "8c", 0.0767, 0.2493, 0.6412]], "relaxed_in": "r²SCAN+rVV10", "starting_structure": "a calculated one from the Open Quantum Materials Database"}, "values": {"electron_mass_mₑ": 0.2, "electron_masses_by_direction_mₑ": {"along c": 0.13, "along a": 0.25, "along b": 0.31}, "electron_density_of_states_mass_mₑ": 0.2, "effective_density_of_conduction_states_at_300_K_per_cm3": 2.3e+18, "conduction_bottom_at": "Γ", "distance_to_the_next_conduction_band_eV": 0.84, "hole_mass_mₑ": 0.93, "hole_masses_by_direction_mₑ": {"along a": 0.41, "along c": 2.5, "along b": 2.6}, "hole_density_of_states_mass_mₑ": 1.4, "effective_density_of_valence_states_at_300_K_per_cm3": 4.3e+19, "valence_top_at": "zone-boundary point k = (0, 1, 0)", "distance_to_the_next_valence_band_eV": 0.38}, "ground_state": {"method": "r²SCAN+rVV10", "program": "dft", "energy_above_hull_meV_per_atom": 12, "magnetic_order": "none"}, "notes_on_the_results": {"notes": ["The remaining notes are on the crystal's structure and ground state.", "The crystal lies 12 meV per atom above another structure of this formula, a measured one (COD 4000566) in space group I222."]}, "run_times": {"this_property": ["r²SCAN+rVV10 single point with band energies, 6 runs (16 atoms, 48 k-points): from 15 s (bands at 32 k-points) to 1.8 min (bands at 320 k-points) on 16 vCPUs (AMD EPYC), summing to 6.4 min.", "BoltzTraP2, band interpolation and Boltzmann transport (16 atoms, 5 bands, 523 irreducible k-points): 10 s on 4 vCPUs (Intel Xeon).", "Together these used 1.7 vCPU-hours."]}}